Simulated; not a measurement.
{"formula": "Ba2V2O7", "space_group": "C2/m", "property": "large polarons", "method": {"name": "r²SCAN, by Fröhlich's model and Feynman's solution of it, from the band masses, the Born charges and the vibrations at Γ", "program": "dft", "known_error": "In our tests on six simple semiconductors and halides, the electrons' coupling lay within 20% of the value that follows from measurements in five (listed by Devreese, arXiv:cond-mat/0004497) and was half of it in CuCl (whose measured phonon we took from memory), and holes, edges of d or f bands and compounds of Pb, Bi or Po weren't tested."}, "notes": ["Masses are in electron masses, at the polar phonons' energy from each band edge, and α is the Fröhlich coupling. The model leaves out short-range forces, which can trap a carrier whatever its α.", "Here k is in the reciprocal vectors of the cell that is given.", "The remaining notes are on the crystal's structure and ground state.", "In our tests on thirteen oxides of pentavalent V, the gap in r²SCAN was from 13% narrower than the measured one to 30% wider, and more often wider."], "caution": "Some of these results are doubtful; see the notes after them.", "structure": {"cell": {"a": 8.005, "b": 10.128, "c": 5.053, "beta": 99.84}, "sites": [["Ba", "4g", 0, 0.2951, 0], ["V", "4i", 0.2138, 0, 0.43], ["O", "2c", 0, 0, 0.5], ["O", "4i", 0.3537, 0, 0.7186], ["O", "8j", 0.2426, 0.1368, 0.2519]], "relaxed_in": "r²SCAN", "starting_structure": "a calculated one from the Alexandria database"}, "values": {"electron_frohlich_coupling": null, "electron_polaron_binding_meV": null, "electron_polaron_mass_m_e": null, "hole_frohlich_coupling": 6.92, "hole_polaron_binding_meV": null, "hole_polaron_mass_m_e": null, "mean_longitudinal_polar_phonon_meV": 44}, "ground_state": {"method": "r²SCAN", "program": "dft", "energy_above_hull_meV_per_atom": 64, "magnetic_order": "none"}, "notes_on_the_results": {"notes": ["ε∞ is 3.30 and ε₀ is 9.50, and 1/ε∞ − 1/ε₀, as a mean over directions, is 0.197. The longitudinal polar modes that screen most lie between 16 and 117 meV. One mean stands for them only roughly.", "Electrons, at a point near k = (0.42, 0, 0.01): the conductivity mass is 2.9, and α uses ⟨√m⟩² = 3.6. Summed over the polar modes, α is 7.14, and with a mean phonon of 44 meV the length √(ħ/2mω) is 4.9 Å. The polaron is bound by 367 meV, and its mass is 180. With the band's anisotropy, the coupling is taken to add to the polaron's mass as α = 9.00 would in a round band. By direction and band, the masses run from about 1.6 to 16 or more, so one mass stands for them only roughly. The polaron's binding and mass are unsure, since so strongly coupled a carrier may well trap itself and hop, which a large polaron's model doesn't describe. None of these numbers for the electrons counts as a value, since in r²SCAN another valley at the zone-boundary point k = (0, 1, 0.5), or a flat stretch of the band, lies within 0.05 eV of their edge, and the model leaves that out.", "Holes, at the zone-boundary point k = (0, 0, 0.5): the conductivity mass is 3.1, and α uses ⟨√m⟩² = 3.4. Summed over the polar modes, α is 6.92, and with a mean phonon of 45 meV the length √(ħ/2mω) is 5.0 Å. The polaron is bound by 358 meV, and its mass is 94. With the band's anisotropy, the coupling is taken to add to the polaron's mass as α = 7.95 would in a round band. By direction and band, the masses run from about 1.7 to 8.0 or more, so one mass stands for them only roughly. The polaron's binding and mass count as no value, since so strongly coupled a carrier may well trap itself and hop, which a large polaron's model doesn't describe.", "The remaining notes are on the crystal's structure and ground state.", "The crystal lies 64 meV per atom above another structure of this formula, one from the Materials Project in space group P-1."]}, "run_times": {"this_property": ["r²SCAN DFPT Γ-point phonons, permittivity and Born charges with their ground state (11 atoms, 48 k-points, further k-points of its own for the field's response): 29 s on 16 vCPUs (Intel Xeon).", "r²SCAN single point with band energies, 2 runs (11 atoms, 48 k-points): 5 s (bands at 196 k-points) and 7 s (bands at 105 k-points) on 16 vCPUs.", "r²SCAN single point with band energies, 5 runs (11 atoms, 48 k-points): from 8 s (bands at 1 k-point) to 12 s (bands at 5 k-points) on 4 vCPUs (Intel Xeon), summing to 48 s.", "Together these used 14 vCPU-minutes."]}}